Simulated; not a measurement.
{"formula": "C10H8O3", "space_group": "P-1", "property": "relaxed structure and formation energy", "method": {"name": "r²SCAN+rVV10", "program": "dft", "known_error": "On molecular and organic crystals with hydrogen in our tests, none with a Hubbard U, it put 14 formation energies 0.1 eV per atom below their measured enthalpies, and made volumes 5% too small, on average. Its competing phases and elements may have used any of our builds. Put on one zero, their energies agreed within 0.13 meV per atom in nine of ten, but about one magnetic run in fifty ended in another state."}, "notes": ["The hull is built from a list of measured and predicted phases of these elements, in the same method. Most of those were relaxed by a learned potential and then loosely by DFT, which in a few left the potential's cell as it was.", "The formation energy leaves out zero-point energy, which matters with so much hydrogen.", "The cohesive energy is relative to free atoms, and not to free molecules.", "An organic compound can lie far above the hull and still keep, since its bonds change only over high barriers.", "The groups are judged by their atoms' distances, and leave out bonds to metals.", "A label such as C1 counts that element's sites, in the structure's order.", "The formation energy is relative to graphite, H₂ molecules and O₂ molecules.", "Our list of phases has no other structure of this formula, so none was compared.", "In a crystal of molecules, the gap in r²SCAN+rVV10 was typically 35 to 45% narrower than by G₀W₀ in our tests."], "structure": {"cell": {"a": 6.722, "b": 7.808, "c": 7.898, "alpha": 92.93, "beta": 109.22, "gamma": 104.33}, "sites": [["C", "2i", 0.0141, 0.2497, 0.0757], ["C", "2i", 0.0542, 0.3697, 0.6574], ["C", "2i", 0.0588, 0.4007, 0.1987], ["C", "2i", 0.1087, 0.534, 0.7805], ["C", "2i", 0.1775, 0.7168, 0.4303], ["C", "2i", 0.2018, 0.8359, 0.0289], ["C", "2i", 0.2531, 0.8951, 0.5451], ["C", "2i", 0.3268, 0.6261, 0.8848], ["C", "2i", 0.3252, 0.6386, 0.4032], ["C", "2i", 0.3731, 0.7745, 0.0087], ["H", "2i", 0.1487, 0.2052, 0.0613], ["H", "2i", 0.1707, 0.8906, 0.6444], ["H", "2i", 0.1793, 0.1204, 0.501], ["H", "2i", 0.237, 0.9483, 0.131], ["H", "2i", 0.4307, 0.928, 0.6186], ["H", "2i", 0.4548, 0.5749, 0.8656], ["H", "2i", 0.501, 0.6947, 0.4659], ["H", "2i", 0.4585, 0.1583, 0.9066], ["O", "2i", 0.1999, 0.3109, 0.6326], ["O", "2i", 0.2, 0.0239, 0.4294], ["O", "2i", 0.2742, 0.4844, 0.2949]], "relaxed_in": "r²SCAN+rVV10", "before_relaxation": {"source": "a measured one from the Crystallography Open Database", "space_group": "P-1", "cell": {"a": 6.756, "b": 7.988, "c": 7.991, "alpha": 94.48, "beta": 108.27, "gamma": 103.31}, "sites": [["C", "2i", 0.0132, 0.2496, 0.0745], ["C", "2i", 0.0527, 0.3696, 0.6575], ["C", "2i", 0.0584, 0.4005, 0.1967], ["C", "2i", 0.107, 0.5325, 0.781], ["C", "2i", 0.1776, 0.7129, 0.4293], ["C", "2i", 0.1985, 0.8325, 0.0269], ["C", "2i", 0.2523, 0.8868, 0.5461], ["C", "2i", 0.3221, 0.6214, 0.8824], ["C", "2i", 0.3215, 0.6334, 0.3994], ["C", "2i", 0.3681, 0.7688, 0.0053], ["H", "2i", 0.1271, 0.2045, 0.0618], ["H", "2i", 0.1753, 0.8855, 0.6331], ["H", "2i", 0.18, 0.0948, 0.4907], ["H", "2i", 0.2306, 0.9333, 0.1123], ["H", "2i", 0.4095, 0.9145, 0.613], ["H", "2i", 0.4369, 0.5798, 0.8665], ["H", "2i", 0.4706, 0.6899, 0.4597], ["H", "2i", 0.4861, 0.1728, 0.9249], ["O", "2i", 0.1952, 0.3087, 0.6321], ["O", "2i", 0.2075, 0.0148, 0.4348], ["O", "2i", 0.2722, 0.4801, 0.2909]]}}, "values": {"formation_energy_eV_per_atom": -0.25, "energy_above_hull_meV_per_atom": 238, "cohesive_energy_eV_per_atom": 5.22, "band_gap_eV": 2.88, "gap_is_direct": false, "least_direct_gap_eV": 2.92, "density_g_per_cm3": 1.56, "volume_Å3_per_atom": 8.93, "magnetic_order": "none", "covalent_groups_of_non_metals_per_formula_unit": {"C10H8O3": 1}, "dimensions_of_bonding": 0, "is_polar": false, "nearest_neighbours_Å": {"H–O": 0.98, "C–H": 1.08, "C–O": 1.24, "C–C": 1.35}, "neighbours": {"C1, C6, C8 and C10": "1 H at 1.08 Å and 2 C at 1.38 to 1.40 Å (C–C–C 119 to 121°)", "C2 and C3": "1 O at 1.24 to 1.36 Å and 2 C at 1.39 to 1.46 Å", "C4 and C5": "3 C at 1.35 to 1.50 Å", "C7": "2 H at 1.10 Å (108° apart), 1 O at 1.43 Å and 1 C at 1.50 Å (O–C–C 108°)", "C9": "1 H at 1.08 Å, 1 O at 1.34 Å and 1 C at 1.35 Å (O–C–C 125°)", "H1, H2, H4, H5, H6, H7 and H8": "1 C at 1.08 to 1.10 Å", "H3": "1 O at 0.98 Å, facing 1 O at 1.72 Å (O–H···O 168°)", "O1": "1 C at 1.24 Å", "O2": "1 H at 0.98 Å and 1 C at 1.43 Å", "O3": "2 C at 1.34 and 1.36 Å (119° apart)"}, "lowest_mixture_of_other_formulas": [{"formula": "C", "share_of_atoms": 0.452}, {"formula": "H2O", "space_group": "R-3", "share_of_atoms": 0.429, "formation_energy_eV_per_atom": -1.067, "structure_is_from": "the Materials Project"}, {"formula": "CH4", "space_group": "I-43m", "share_of_atoms": 0.119, "formation_energy_eV_per_atom": -0.258, "structure_is_from": "the Materials Project"}], "energy_above_that_mixture_meV_per_atom": 238}, "measured": ["Measured at 100 K: a = 6.756 Å, b = 7.988 Å, c = 7.991 Å, α = 94.48°, β = 108.27° and γ = 103.31° (Ishikawa, Acta Crystallographica E, 2015; COD 2240851). The relaxed volume is 4.6% smaller. In the measured cell, the relaxed fractional coordinates put every atom but H within 0.11 Å of its measured place, and every H within 0.22 Å. A measured place of H is often rough, above all where it was found with X-rays, which hardly see H and put it too near the atom that it is bonded to.", "Measured: volume 9.36 Å³/atom (100 K, diffraction)."], "notes_on_the_results": {"notes": ["DFT reaches this structure both by itself and after a learned potential has taken the relaxation's first steps. No distortion of lower symmetry was looked for, except any that an order of spins or orbitals brings, so the crystal may be unstable against one.", "The strongest bonds, judged by their lengths, form separate C₁₀H₈O₃ groups, and the shortest contact between those is H–O at 1.72 Å. Between atoms other than H it is O–O at 2.69 Å.", "No moments survive from a start with parallel spins.", "The band gap is indirect, from the zone-boundary point k = (0, 0, 0.5) to the zone-boundary point k = (0.5, 0, −0.5). The least direct gap lies at the zone-boundary point k = (0, 0, 0.5). Here k is in the reciprocal axes of the conventional cell."]}, "run_times": {"relaxation_and_ground_state": ["The learned potential PET-MAD, first guess at the structure, which DFT may not use (42 atoms): 18 s on 4 vCPUs (Intel Xeon).", "r²SCAN+rVV10 single point, 2 runs (42 atoms, 36 k-points, spin-polarised): 12 s each on 16 vCPUs (Intel Xeon).", "r²SCAN+rVV10 relaxation, 5 runs (42 atoms): from 14 s (36 k-points, 2 steps) to 34 s (36 k-points, 15 steps) on 16 vCPUs (Intel Xeon), summing to 1.8 min.", "r²SCAN+rVV10 single point with band energies, 2 runs (42 atoms, 36 k-points): 5 s (bands at 14 k-points) and 14 s (bands at 78 k-points) on 16 vCPUs.", "Together these used 41 vCPU-minutes."]}}